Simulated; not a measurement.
{"material": "ZrIr3", "structure_type": "space group Pm-3m", "space_group": "Pm-3m (221)", "method": "Plane-wave PAW DFT, on a perfect, fully ordered crystal. r²SCAN, PBEsol and RPBE each relaxed it at 0 K within its space group, and searched its primitive cell for a lower electronic or magnetic state. Each keeps its own lattice. The main method is r²SCAN, whose lattice and moments any further method takes, with no such search. Spin–orbit coupling is left out unless it's named. The linearised Boltzmann equation was solved with harmonic phonons and their couplings from density-functional perturbation theory. It leaves out thermal expansion, anharmonicity, defects, and scattering by other electrons or by spins. A mean resistivity is that of the mean conductivity. A mean free path is the Fermi surface's ρλ over the resistivity, unless it's weighted by the current.", "lab_check": "This method missed its lab check. At room temperature the main method differed from the measured phonon-limited resistivities of 10 compounds by a factor of 1.6 on average (7 too low). Studies of one compound can differ by 70%. It differed from 16 less certain values, most of which include defects' resistance, by a factor of 1.9 on average (15 too low).", "conventional_cell_by_method": {"r²SCAN": {"a_A": 3.9556}, "PBEsol": {"a_A": 3.9332}, "RPBE": {"a_A": 3.9955}}, "primitive_cell_in_r²SCAN": {"vectors_A": [[3.9556, 0.0, 0.0], [0.0, 3.9556, 0.0], [0.0, 0.0, 3.9556]], "fractional_sites": [["Zr", 0.0, 0.0, 0.0], ["Ir", 0.0, 0.5, 0.5], ["Ir", 0.5, 0.0, 0.5], ["Ir", 0.5, 0.5, 0.0]]}, "by_method": {"r²SCAN": {"resistivity_uohm_cm": {"295 K": 9.12, "373 K": 11.8, "673 K": 22.3}, "at_295_K": {"mean_free_path_nm": 9.21, "current_weighted_mean_free_path_nm": 11.5}, "on_the_0_K_Fermi_surface": {"electron_phonon_coupling": 0.32, "transport_coupling": 0.323, "log_mean_phonon_meV": 16.9, "squared_plasma_energy_eV2": 39.3}}, "PBEsol": {"resistivity_uohm_cm": {"295 K": 9.74, "373 K": 12.3, "673 K": 22.0}, "at_295_K": {"mean_free_path_nm": 8.03, "current_weighted_mean_free_path_nm": 10.6}, "on_the_0_K_Fermi_surface": {"electron_phonon_coupling": 0.397, "transport_coupling": 0.411, "log_mean_phonon_meV": 15.6, "squared_plasma_energy_eV2": 38.8}}, "RPBE": {"resistivity_uohm_cm": {"295 K": 11.0, "373 K": 14.0, "673 K": 25.5}, "at_295_K": {"mean_free_path_nm": 7.48, "current_weighted_mean_free_path_nm": 9.7}, "on_the_0_K_Fermi_surface": {"electron_phonon_coupling": 0.368, "transport_coupling": 0.382, "log_mean_phonon_meV": 15.6, "squared_plasma_energy_eV2": 35.2}}, "r²SCAN with spin–orbit coupling": {"resistivity_uohm_cm": {"295 K": 11.6, "373 K": 14.9, "673 K": 27.4}, "at_295_K": {"mean_free_path_nm": 7.65, "current_weighted_mean_free_path_nm": 9.67}, "on_the_0_K_Fermi_surface": {"electron_phonon_coupling": 0.343, "transport_coupling": 0.334, "log_mean_phonon_meV": 16.8, "squared_plasma_energy_eV2": 31.5}}}, "mean_resistivity_at_295_K": {"range_across_methods_as_percent_of_their_mean": 23.0, "over_copper's_in_the_same_functional": {"r²SCAN": 5.5, "PBEsol": 6.0, "RPBE": 5.9, "r²SCAN with spin–orbit coupling": 6.97}}, "convergence_in_r²SCAN_at_295_K": {"meshes": {"electrons": [16, 16, 16], "phonons": [4, 4, 4], "scattering": [16, 16, 16]}, "compared_with": "only a scattering mesh of half the divisions", "largest_change_of_the_resistivity_along_an_axis_percent": 0.3}, "run_times": ["r²SCAN relaxation of the crystal, with a search for lower electronic states, in the DFT code (4 atoms): 38 s on 32 vCPUs (AMD EPYC 9755).", "PBEsol relaxation of the crystal, with a search for lower electronic states, in the DFT code (4 atoms): 36 s on 32 vCPUs (AMD EPYC 9755).", "RPBE relaxation of the crystal, with a search for lower electronic states, in the DFT code (4 atoms): 25 s on 32 vCPUs (Intel Xeon).", "r²SCAN phonons and phonon-limited resistivity, in the DFT code, 2 runs (4 atoms): 583 to 797 s each on 32 vCPUs (AMD EPYC 9755, Intel Xeon).", "PBEsol phonons and phonon-limited resistivity, in the DFT code, 2 runs (4 atoms): 37 to 67 s each on one H100.", "RPBE phonons and phonon-limited resistivity, in the DFT code, 2 runs (4 atoms): 185 to 449 s each on 32 vCPUs (AMD EPYC, AMD EPYC 9755).", "r²SCAN with spin–orbit coupling phonons and phonon-limited resistivity, in the DFT code, 2 runs (4 atoms): 1,509 to 2,849 s each on 32 vCPUs (AMD EPYC, AMD EPYC 9755)."]}